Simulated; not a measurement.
{"formula": "ZnBe2S3", "space_group": "Fdd2", "property": "second-order optical susceptibility", "method": {"name": "r²SCAN perturbation theory to third order, for the electrons at low frequency with the ions held", "program": "The DFT code, with our own scripts for the figures over directions", "known_error": "In our tests on 17 crystals with gaps over 1.5 eV in r²SCAN, a main entry was typically 15% from the one measured with infrared light and at worst 3 times it, in NaNO₂, and small entries were far rougher."}, "notes": ["The response has local fields but no excitons, and keeps r²SCAN's own gap, which is about 3.5 eV on its k-mesh, though a mesh can miss the band edges.", "d is half of χ⁽²⁾, in Voigt's notation with x, y and z along a, b and c. Symmetry, and Kleinman's at low frequency, gives the entries that aren't listed, and all change sign in the inverted crystal.", "A powder's d is Kurtz and Perry's root mean square over orientations, which ignores phase matching. The largest d is a size, without its sign.", "Miller's ratio is the powder's d over the cube of the mean linear susceptibility.", "The remaining notes are on the crystal's structure and ground state.", "The gap in r²SCAN is typically 20 to 30% too narrow, by our tests."], "structure": {"cell": {"a": 7.148, "b": 21.424, "c": 10.031}, "sites": [["Zn", "16b", 0.0017, 0.1696, 0], ["Be", "8a", 0, 0, 0.0005], ["Be", "8a", 0, 0, 0.4999], ["Be", "16b", 0.0009, 0.1656, 0.4991], ["S", "16b", 0.0018, 0.2576, 0.1332], ["S", "16b", 0.0161, 0.4212, 0.6233], ["S", "16b", 0.0162, 0.0825, 0.6174]], "relaxed_in": "r²SCAN", "starting_structure": "a calculated one from the Alexandria database"}, "values": {"powder_d_pm_per_V": 3.99, "largest_d_with_pump_and_harmonic_polarised_alike_pm_per_V": 5.47, "light_polarised_for_that_d": "at θ = 55° from z and φ = 90° from x", "d_pm_per_V": {"d32": 4.73, "d31": -4.72, "d33": 0.02}, "refractive_indices_for_light_polarised": {"along a": 2.273, "along b": 2.271, "along c": 2.259}, "miller_ratio_pm_per_V": 0.056}, "ground_state": {"method": "r²SCAN", "program": "dft", "energy_above_hull_meV_per_atom": 19, "magnetic_order": "none"}, "run_times": {"this_property": ["r²SCAN DFPT Raman tensors and χ⁽²⁾ with their ground state (24 atoms, 9 k-points, 5×5×5 k-mesh for the density and further k-points of its own for the field's response): 3.9 min on 16 vCPUs (AMD EPYC)."]}}